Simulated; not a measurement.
{"formula": "Mg5PdAu2In2", "space_group": "P4/mbm", "property": "orbital make-up of the electronic states", "method": {"name": "r²SCAN, with Löwdin's projections of the states", "program": "our DFT code", "known_error": "In our tests on 61 crystals, our DFT code and VASP agreed within 0.05 eV on a centre and 1 point on a share nine times in ten, but another choice of orbitals often changes a share by 10 to 60% of itself, and typically moves a centre by 0.1 eV, or by 0.3 for an early metal's d and 0.7 for a metal's p."}, "notes": ["Our DFT code projects the states on free atoms' orbitals, made orthogonal by Löwdin's method, and our own script averages over energy, so counts and shares are approximate.", "A shell's centre is the mean energy of the middle 80% of its filled states, over all its element's atoms, and its marks are the means around their 10% and 90% points. Its count includes its share of the bonds, so a formally empty shell has one too.", "Energies are from the Fermi level, and states are counted down to −12 eV, or −17 for In 5s and In 5p. A shell may have gaps between its marks, so its centre is a mean and needn't be a level. Weight in a distant band can pull a mark far out, and the centre too.", "Densities of states are of both spins, and are converged to about 5%, except beside narrow peaks and in dips. Those at the Fermi level are averaged over about 0.1 eV, so beside a steep edge they take in its tail.", "These states are calculated without spin–orbit coupling, which would split Au 5d and In 5p."], "caution": "Some of these results are doubtful; see the notes after them.", "structure": {"cell": {"a": 11.333, "c": 3.145}, "sites": [["Mg", "2c", 0, 0.5, 0.5], ["Mg", "8j", 0.0403, 0.1918, 0.5], ["Pd", "2a", 0, 0, 0], ["Au", "4g", 0.3626, 0.8626, 0], ["In", "4g", 0.1808, 0.6808, 0]], "relaxed_in": "r²SCAN", "starting_structure": "a calculated one from the Alexandria database"}, "values": {"filled_shells": {"Pd 4d": {"electrons_per_atom": 9.7, "centre_eV": -3.42, "lower_mark_eV": -4.2, "upper_mark_eV": -2.5}, "Au 5d": {"electrons_per_atom": 9.8, "centre_eV": -5.26, "lower_mark_eV": -6.0, "upper_mark_eV": -4.2}, "In 5s": {"electrons_per_atom": 1.5, "centre_eV": -5.22, "lower_mark_eV": -8.1, "upper_mark_eV": -1.6}, "In 5p": {"electrons_per_atom": 2.8, "centre_eV": -2.87, "lower_mark_eV": -6.5, "upper_mark_eV": -0.5}}, "states_at_the_fermi_level_per_eV_per_atom": 0.3, "mean_states_per_eV_per_atom_in_ranges_from_the_fermi_level": {"−1.5 to 0 eV": 0.33, "−0.3 to 0 eV": 0.3, "0 to 0.3 eV": 0.3, "0 to 1.5 eV": 0.32}, "shares_at_the_fermi_level_percent": {"In 5p": 32, "In 5s": 5, "Pd 4d": 3, "Au 5d": 3, "the rest": 57}, "states_at_the_fermi_level_per_eV_per_atom_of_its_element": {"Pd 4d": 0.099, "Au 5d": 0.042, "In 5s": 0.078, "In 5p": 0.48}}, "ground_state": {"method": "r²SCAN", "program": "our DFT code", "energy_above_hull_meV_per_atom": 70, "magnetic_order": "none"}, "notes_on_the_results": {"notes": ["Within 1.5 eV of the Fermi level the density of states, per eV and atom and averaged over about 0.1 eV, is highest (0.39) at −1.40 eV. Within 1.5 eV of the Fermi level it is lowest (0.29) at −0.25 eV.", "The rest of the states lies in shells that aren't named, such as most elements' outer s, or in no orbital, as between the atoms. At the Fermi level it is so large that the named shells are a poor description. Most metals' empty p shells aren't projected on, so their neighbours' counts and shares take in part of that weight."]}, "run_times": {"this_property": ["Our DFT code, r²SCAN single point with density of states (20 atoms, 176 k-points, 756-point k-mesh for the density of states): 59 s on 16 vCPUs (Intel Xeon)."]}}